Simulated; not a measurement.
{"formula": "Ag2MnAsSe4", "space_group": "I-4", "property": "relaxed structure and formation energy", "method": {"name": "r²SCAN+rVV10", "program": "dft"}, "notes": ["A learned potential took the relaxation's first steps, and DFT finished it. No distortion of lower symmetry was looked for, except any that an order of spins or orbitals brings, so the crystal may be unstable against one.", "The hull is built from a list of measured and predicted phases of these elements, in the same method. Most of those were relaxed by a learned potential and then loosely by DFT, which in a few left the potential's cell as it was.", "In our tests the cohesive energies of 22 transition metals missed by 0.4 eV per atom on average, and a compound carries its elements' errors in proportion.", "A label such as Ag1 counts that element's sites, in the structure's order.", "Our list of phases has no other structure of this formula, so none was compared.", "r²SCAN+rVV10 can give a metal moments that are too large, or that the real one lacks, and can choose the wrong order."], "caution": "Some of these results are doubtful; see the notes after them.", "values": {"formation_energy_eV_per_atom": -0.236, "energy_above_hull_meV_per_atom": 103, "cohesive_energy_eV_per_atom": 3.19, "band_gap_eV": 0.0, "states_at_fermi_level_per_eV_per_atom": 0.08, "unenhanced_sommerfeld_coefficient_mJ_per_K2_per_mol_of_atoms": 0.18, "density_g_per_cm3": 5.36, "volume_Å3_per_atom": 25.6, "magnetic_order": "ferromagnetic", "kind_of_order_is_decided_in_this_method": true, "net_moment_μB_per_formula_unit": 4.0, "dimensions_of_bonding": 3, "is_polar": false, "nearest_neighbours_Å": {"Mn–Se": 2.48, "As–Se": 2.49, "Ag–Se": 2.62}, "neighbours": {"Ag1": "4 Se at 2.62 Å [AgSe₄ tetrahedron, angles 106 to 116°]", "Ag2": "4 Se at 2.64 Å [AgSe₄ tetrahedron, angles 107 to 115°]", "Mn": "4 Se at 2.48 Å [MnSe₄ tetrahedron]", "As": "4 Se at 2.49 Å [AsSe₄ tetrahedron]", "Se": "1 Mn at 2.48 Å, 1 As at 2.49 Å and 2 Ag at 2.62 and 2.64 Å"}, "lowest_mixture_of_other_formulas": [{"formula": "Ag3AsSe3", "space_group": "Pnma", "share_of_atoms": 0.438, "formation_energy_eV_per_atom": -0.136}, {"formula": "AgAsSe2", "space_group": "R-3", "share_of_atoms": 0.25, "formation_energy_eV_per_atom": -0.141, "structure_is_by_analogy": true}, {"formula": "MnSe2", "space_group": "P-3m1", "share_of_atoms": 0.188, "formation_energy_eV_per_atom": -0.685, "structure_is_by_analogy": true}, {"formula": "MnSe", "space_group": "P6_3/mmc", "share_of_atoms": 0.125, "formation_energy_eV_per_atom": -0.93, "structure_is_from": "the Materials Project"}], "energy_above_that_mixture_meV_per_atom": 103}, "structure": {"cell": {"a": 6.029, "c": 11.267}, "sites": [["Ag", "2a", 0, 0, 0], ["Ag", "2c", 0, 0.5, 0.25], ["Mn", "2b", 0, 0, 0.5], ["As", "2d", 0, 0.5, 0.75], ["Se", "8g", 0.2288, 0.2511, 0.6235]], "relaxed_in": "r²SCAN+rVV10", "before_relaxation": {"source": "a calculated one from the Alexandria database", "space_group": "I-4", "cell": {"a": 6.061, "c": 11.52}, "sites": [["Ag", "2a", 0, 0, 0], ["Ag", "2c", 0, 0.5, 0.25], ["Mn", "2b", 0, 0, 0.5], ["As", "2d", 0, 0.5, 0.75], ["Se", "8g", 0.2268, 0.2457, 0.6215]]}}, "notes_on_the_results": {"notes": ["The states at the Fermi level are averaged over about 0.1 eV. Its bands overlap so little that this average may be what gives it most of them, so they and the Sommerfeld coefficient are only rough.", "Through its 4 Se, each Ag shares corners with 4 Ag (Ag–Se–Ag 103°), 4 Mn and 4 As. Through its 4 Se, Mn shares corners with 8 Ag and 4 As. Through its 4 Se, As shares corners with 8 Ag and 4 Mn.", "The formation energy is relative to fcc Ag, antiferromagnetic δ-Mn (lower in r²SCAN+rVV10 than its usual form), grey As and trigonal Se.", "The MnSe₂ in the mixture lies 50 meV per atom below a measured form, which is in space group Pa-3 (COD 1010097).", "The Mn ions lie on a symmetry axis and, by a rough count from the net moment, may have their d level partly filled, and no run started from a Jahn–Teller distortion that alternates from ion to ion. So r²SCAN+rVV10 could have missed a gap that needs such a distortion, or an order of the orbitals or charges.", "It has no gap, as the valence and conduction bands overlap, by at least 0.19 eV.", "Its bands, in r²SCAN+rVV10, touch or overlap only slightly, and that functional can close a real gap."], "on_the_method": {"known_error": "On compounds with a large volume per atom in our tests, it missed measured formation enthalpies by 0.06 eV per atom and volumes by 1.7% on average. Its competing phases and elements may have used any of our builds. Put on one zero, their energies agreed within 0.13 meV per atom in nine of ten, but about one magnetic run in fifty ended in another state."}}, "run_times": {"relaxation_and_ground_state": ["The learned potential PET-OMat, first guess at the structure, which DFT may not use (8 atoms): 9 s on 4 vCPUs (AMD EPYC).", "r²SCAN+rVV10 single point (8 atoms, 4×4×4 k-mesh, spin-polarised): 16 s on 4 vCPUs (AMD EPYC).", "r²SCAN+rVV10 single point, 13 runs (spin-polarised): from 11 s (8 atoms, 245 k-points, light settings) to 4.8 min (32 atoms, 128 k-points, light settings) on 16 vCPUs, summing to 14 min.", "r²SCAN+rVV10 relaxation, 5 runs (spin-polarised): from 20 s (8 atoms, 200 k-points, 6 steps) to 4.5 min (32 atoms, 60 k-points, 13 steps) on 16 vCPUs (AMD EPYC), summing to 13 min.", "r²SCAN+rVV10 single point with band energies, 5 runs (8 atoms, 8×8×8 k-mesh, spin-polarised): from 17 s (bands at 15 k-points) to 37 s (bands at 150 k-points) on 16 vCPUs (AMD EPYC), summing to 2.0 min.", "Together these used 7.7 vCPU-hours."]}}